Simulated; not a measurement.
{"formula": "SrAlRuO6", "space_group": "P312", "property": "refractive index and optical absorption", "method": {"name": "r²SCAN by independent particles, moved to HSE06's gap, without excitons, local fields, phonons or spin–orbit coupling", "program": "dft", "known_error": "We have no test on magnets, and in our tests on 54 other crystals with direct gaps over 1.2 eV, it missed the refractive index measured below the gap by 3% on average."}, "notes": ["The onsets share the error of HSE06's gap. In our one test on a magnet of a 4d or 5d metal HSE06's gap was about 2 eV wider than the measured one, and in 44 magnetic insulators of 3d metals it missed by 0.7 eV on average.", "The remaining notes are on the crystal's structure and ground state.", "r²SCAN can choose the wrong magnetic order, or give one to a crystal that really has none."], "caution": "Some of these results are doubtful; see the notes after them.", "values": {"refractive_index_at_long_wavelengths": 2.71, "electronic_permittivity": 7.37, "refractive_index_at_589_nm": 2.04, "refractive_index_at_589_nm_by_polarisation": {"across c": 1.66, "along c": 2.79}, "birefringence_at_long_wavelengths": 0.429, "birefringence_at_589_nm": 1.125, "abbe_number": null, "onset_of_direct_absorption_at_1_per_μm_eV": 1.36, "onset_above_band_gap_eV": 0.0, "onset_of_direct_absorption_at_10_per_μm_eV": 1.39, "direct_absorption_at_589_nm_per_μm": 7.7, "efficiency_of_an_ideal_solar_cell_0.5_μm_thick_by_direct_absorption_percent": 33.4}, "structure": {"cell": {"a": 5.021, "c": 5.351}, "sites": [["Sr", "1a", 0, 0, 0], ["Al", "1d", "1/3", "2/3", 0.5], ["Ru", "1f", "2/3", "1/3", 0.5], ["O", "6l", -0.001, 0.3904, 0.6988]], "relaxed_in": "r²SCAN", "starting_structure": "a calculated one from the Alexandria database"}, "ground_state": {"method": "r²SCAN", "program": "dft", "energy_above_hull_meV_per_atom": 114, "magnetic_order": "antiferromagnetic"}, "notes_on_the_results": {"notes": ["Every transition is moved up by 1.16 eV, which makes the least direct gap 1.36 eV, as in HSE06. That is also its band gap.", "The transition across r²SCAN's least direct gap is weak: its Kane energy 2|p|²/m is 0.07 eV, as a mean over polarisations (0.11 across c and 0.00 along c). No transition at that point up to 3.0 eV higher has a mean Kane energy of 1 eV. But absorption is strong just above that gap, so the transition across the least direct gap doesn't describe the edge.", "Some polarisation reaches 1 per μm at 1.36 eV, and at 1.72 eV all of them do, a spread of 0.36 eV. By axis, it is first reached at 1.36 eV across c and 1.72 eV along c.", "Up to 8 eV, the mean ε₂, smoothed by 0.1 eV, has peaks of 6.7 at 1.5 eV, 8.5 at 3.2 eV, 1.7 at 5.6 eV and 6.5 at 7.5 eV.", "Light of 589 nm lies above the direct gap, so the index there is the real part of a complex one, which we haven't tested and which can change fast with the wavelength. The mean index rises by 0.4825 from 656 to 486 nm, for an Abbe number of 2.2, which doesn't count, since the crystal absorbs at or near those wavelengths.", "The mean indices, the absorption, its onsets and the efficiency are from n and k averaged over the three principal polarisations, whose permittivities are the eigenvalues of the complex tensor. The electronic permittivity is the mean of those eigenvalues in the static limit, and so needn't be the mean index squared. At 589 nm the three polarisations have indices of 1.66, 1.66 and 2.79, and coefficients 4πk/λ of 10, 10 and 2.4 per μm. Where the polarisations differ much, a real film or powder can be far from their mean, depending on its grains' size and orientation.", "Sunlight (AM1.5G) offers 34.4 mA/cm² above the band gap of 1.36 eV, of which a film 500 nm thick on a mirror, with no reflection at its front, absorbs 34.1. With only the radiative loss of a perfect absorber with that gap, a film's efficiency would be 33.4%. That is as uncertain as the absorption near the edge.", "The shift exceeds the gap that it corrects, so the strength of the absorption near the edge is uncertain. Where that absorption is strong, the index is uncertain too, even at long wavelengths. In a magnet one shift for all transitions is crude, and those within an ion's own shell, which colour many such crystals, are missing.", "HSE06 can hold up moments and open a false gap in a compound of a 4d or 5d metal that is really a metal, as many ruthenates and molybdates are.", "The remaining notes are on the crystal's structure and ground state.", "Without a U, the gap in r²SCAN of a compound with moments on an open d shell can be several times too narrow.", "The ground state leaves out spin–orbit coupling, which is strong on Ru, and can change or remove the moments, and with them the order and any gap."]}, "run_times": {"this_property": ["HSE06 single point with band energies (18 atoms, 32 k-points, bands at 3 k-points, spin-polarised): 67 s on 16 vCPUs (AMD EPYC).", "r²SCAN single point with independent-particle optics (18 atoms, 500 k-points, 137 bands, k·p interpolation between the k-points, spin-polarised): 76 s on 16 vCPUs (AMD EPYC).", "r²SCAN single point with independent-particle optics (18 atoms, 500 k-points, 1 k-point for the optics, 41 empty bands, spin-polarised): 38 s on 16 vCPUs (AMD EPYC).", "Together these used 48 vCPU-minutes."]}}